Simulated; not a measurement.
{"formula": "RbLi2H3", "space_group": "I4/mmm", "property": "Bader charges", "method": {"name": "r²SCAN, with Bader's analysis of the density", "program": "our DFT code", "known_error": "In our tests on over 100 crystals, our DFT code's and VASP's mean charges of an element differed by 0.01 e in the median, and by about 0.3 e at most, in perchlorates, where our DFT code's match a calculation with all the electrons."}, "notes": ["A Bader charge is not an oxidation state: in a salt it's usually smaller, and in an alloy it also counts how the atoms share the space.", "Our own script averages the atoms' charges, and gives any maximum of the density on a bond between two like atoms of a non-metal or metalloid to those atoms.", "The remaining notes are on the crystal's structure and ground state.", "The gap in r²SCAN is typically 20 to 30% too narrow, by our tests."], "structure": {"cell": {"a": 3.97, "c": 10.093}, "sites": [["Rb", "2a", 0, 0, 0], ["Li", "4e", 0, 0, 0.3097], ["H", "2b", 0, 0, 0.5], ["H", "4d", 0, 0.5, 0.25]], "relaxed_in": "r²SCAN", "starting_structure": "a calculated one from the Alexandria database"}, "values": {"mean_charges_e": {"Rb": 0.75, "Li": 0.88, "H": -0.83}, "mean_basin_volumes_Å3": {"Rb": 25.7, "Li": 3.8, "H": 15.4}}, "ground_state": {"method": "r²SCAN", "program": "our DFT code", "energy_above_hull_meV_per_atom": 29, "magnetic_order": "none"}, "run_times": {"this_property": ["Our DFT code, r²SCAN single point with Bader charges (6 atoms, 512 k-points): 6 s on 4 vCPUs (Intel Xeon)."]}}